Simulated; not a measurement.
{"formula": "Rb2Mg3GeP4", "space_group": "C222", "property": "effective masses", "method": {"name": "r²SCAN+rVV10 without spin–orbit coupling or phonons, as the bare bands' conductivity masses, averaged over each edge's carriers at 300 K", "program": "The DFT code and BoltzTraP2 26.3.1", "known_error": "In our tests against HSE06 with spin–orbit coupling, r²SCAN's mean masses were 8% off for the electrons of 12 semiconductors and 13% off for the holes of nine, which were mostly too light."}, "notes": ["A carrier's mass is the harmonic mean over directions.", "The distance to the next band is the least at one k-point, among the states within 0.1 eV of the edge.", "Coordinates of k are in the reciprocal axes of the conventional cell.", "The remaining notes are on the crystal's structure and ground state.", "The gap in r²SCAN+rVV10 is typically 20 to 30% too narrow, by our tests."], "structure": {"cell": {"a": 5.967, "b": 14.132, "c": 5.968}, "sites": [["Rb", "4k", 0.25, 0.25, 0.256], ["Mg", "2a", 0, 0, 0], ["Mg", "2b", 0, 0.5, 0], ["Mg", "2c", 0.5, 0, 0.5], ["Ge", "2d", 0, 0, 0.5], ["P", "8l", 0.2317, 0.0987, 0.7319]], "relaxed_in": "r²SCAN+rVV10", "starting_structure": "a calculated one, made by putting other elements into a structure from the Materials Project or the Crystallography Open Database and relaxing it with the learned potential PET-OMat"}, "values": {"electron_mass_mₑ": 0.5, "electron_masses_by_direction_mₑ": {"along a": 0.33, "along c": 0.34, "along b": 9.7}, "electron_density_of_states_mass_mₑ": 1.2, "effective_density_of_conduction_states_at_300_K_per_cm3": 3.3e+19, "conduction_bottom_at": "near k = (0.52, 0.08, 0.5)", "distance_to_the_next_conduction_band_eV": 1.6, "hole_mass_mₑ": 0.96, "hole_masses_by_direction_mₑ": {"along b": 0.63, "along a": 1.0, "along c": 1.8}, "hole_density_of_states_mass_mₑ": 1.5, "effective_density_of_valence_states_at_300_K_per_cm3": 4.8e+19, "valence_top_at": "near k = (0, 0, 0.43)", "distance_to_the_next_valence_band_eV": 0.14}, "ground_state": {"method": "r²SCAN+rVV10", "program": "dft", "energy_above_hull_meV_per_atom": 19, "magnetic_order": "none"}, "run_times": {"this_property": ["r²SCAN+rVV10 single point with band energies, 2 runs (10 atoms, 36 k-points): 15 s (bands at 2 k-points) and 27 s (bands at 42 k-points) on 4 vCPUs (Intel Xeon).", "r²SCAN+rVV10 single point with band energies, 5 runs (10 atoms, 36 k-points): from 6 s (bands at 257 k-points) to 18 s (bands at 262 k-points) on 16 vCPUs, summing to 64 s.", "BoltzTraP2, band interpolation and Boltzmann transport (10 atoms, 4 bands, 774 irreducible k-points): 23 s on 4 vCPUs (AMD EPYC).", "Together these used 21 vCPU-minutes."]}}